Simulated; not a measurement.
{"formula": "ScPd2In", "space_group": "Fm-3m", "property": "electron–phonon coupling and superconductivity", "method": {"name": "Harmonic phonons and their coupling to the electrons by linear response in r²SCAN, without spin–orbit coupling, and then the isotropic Eliashberg equations, with an assumed μ* of 0.13, the conventional value (arXiv:cond-mat/9604124), which we take at the phonons' root mean square energy", "program": "dft", "known_error": "In our tests on 39 superconductors it gave 0.3 to 5.5 times the measured transition temperature, and typically 1.3 times, on 20 its λ was typically 1.5 times the value inferred from experiment, and a few metals that hardly superconduct, or don't, got transitions of up to 12 K."}, "notes": ["The mesh of phonons stands for a supercell 14 Å wide. The electrons' smearing of 0.4 eV, with which the phonons were calculated, can hide a weak charge-density wave. For the sums over the Fermi surface, the phonons and their coupling were interpolated onto a much denser mesh.", "Our own script gets the gap at 0 K, which is Δ and not 2Δ, from the isotropic transition by Mitrović's fit, the coherence length from that gap, and the penetration depth from λ and the plasma energy, as means over directions for a crystal without defects."], "caution": "Some of these results are doubtful; see the notes after them.", "structure": {"cell": {"a": 6.531}, "sites": [["Sc", "4a", 0, 0, 0], ["Pd", "8c", 0.25, 0.25, 0.25], ["In", "4b", 0.5, 0.5, 0.5]], "relaxed_in": "r²SCAN", "starting_structure": "a calculated one from the Materials Project"}, "values": {"electron_phonon_coupling_lambda": 0.45, "lambda_by_the_element_that_moves": {"Sc": 0.05, "Pd": 0.31, "In": 0.09}, "three_lowest_branches_share_of_lambda_percent": 54, "most_strongly_coupled_share_of_the_zone_that_gives_half_of_lambda_percent": 34, "superconducting_temperature_K": 0.38, "superconducting_temperature_at_other_mu_star_K": {"0.10": 0.74, "0.16": 0.17}, "superconducting_temperature_anisotropic_K": 0.49, "superconducting_temperature_by_mcmillans_formula_K": 0.45, "superconducting_temperature_by_allen_and_dynes_formula_K": 0.46, "superconducting_gap_meV": 0.058, "london_penetration_depth_nm": 40, "coherence_length_nm": 1700, "sommerfeld_coefficient_with_phonon_enhancement_mJ_per_K2_per_mol_of_formula_units": 6.5, "states_of_both_spins_at_fermi_level_per_eV_per_atom": 0.48, "plasma_energy_eV": 5.9, "root_mean_square_fermi_speed_1e6_m_per_s": 0.7, "coupling_weighted_logarithmic_mean_phonon_energy_meV": 9.3, "coupling_weighted_root_mean_square_phonon_energy_meV": 12, "lambda_times_mean_square_phonon_energy_meV2": 68, "phonon_energy_below_which_half_of_lambda_lies_meV": 9.6, "highest_phonon_energy_meV": 29}, "ground_state": {"method": "r²SCAN", "program": "dft", "energy_above_hull_meV_per_atom": 0, "magnetic_order": "none"}, "notes_on_the_results": {"notes": ["The anisotropic transition temperature is from equations that let the gap vary over the Fermi surface, and follow the density of states away from the Fermi level. At a quarter of that temperature, the middle 90% of the states at the Fermi level have gaps of 0.036 to 0.094 meV, a spread of 85% of their mean. With a transition under 1 K, that spread is unsure, and isn't among the values.", "With an eighth of the points on the mesh for the Fermi surface, λ comes out 2% lower, and the transition within 0.1 K. The full mesh's density of states is within 3% of the converged one. The phonons' own mesh wasn't refined. The phonons were calculated directly at none of the wavevectors that would double the primitive cell, so an instability there could be missed."]}, "run_times": {"this_property": ["r²SCAN single point (4 atoms, 5×5×5 k-mesh): 5 s on 4 vCPUs (AMD EPYC).", "r²SCAN relaxation, 2 runs (4 atoms, 4 steps): 7 s (8×8×8 k-mesh) and 12 s (15×15×15 k-mesh) on 4 vCPUs (AMD EPYC).", "r²SCAN DFPT electron–phonon coupling with its ground state, Boltzmann resistivity and Eliashberg equations (4 atoms, 9×9×9 k-mesh, 3×3×3 q-mesh, 22×22×22 fine k- and q-mesh): 8.3 min on 16 vCPUs (Intel Xeon).", "Together these used 2.2 vCPU-hours."]}}